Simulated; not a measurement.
{"formula": "C12H12CdI2N2", "space_group": "C2/c", "property": "band gap under pressure", "method": {"name": "r²SCAN+rVV10, from cells of slightly less and more volume with the shape and atoms relaxed, at 0 K", "program": "dft", "known_error": "In our tests of r²SCAN on nine mostly stiff crystals without moments, the gap's dE/d ln V was on average 1.0 eV from the measured one and its dE/dP 7 meV per GPa, though a soft crystal's error per GPa can be many times that."}, "notes": ["Its molecules, chains or layers are only weakly bound to one another, so the modulus, and any slope per GPa, is rough.", "The slopes leave out spin–orbit coupling, which can change them.", "The remaining notes are on the crystal's structure and ground state.", "The gap in r²SCAN+rVV10 is typically 20 to 30% too narrow, by our tests.", "With spin–orbit coupling a gap in r²SCAN+rVV10 is usually too narrow, so it needn't be nearer the real one than the gap without."], "caution": "Some of these results are doubtful; see the notes after them.", "values": {"gap_slope_with_pressure_meV_per_GPa": -0.3, "gap_slope_with_log_volume_eV": 0.0, "least_direct_gap_slope_with_log_volume_eV": -0.23, "hydrostatic_bulk_modulus_GPa": 11.6}, "structure": {"cell": {"a": 18.161, "b": 10.051, "c": 7.791, "beta": 99.37}, "sites": [["N", "8f", 0.0624, 0.2339, 0.3724], ["H", "8f", 0.0446, 0.0986, 0.8456], ["H", "8f", 0.1431, 0.3389, 0.5318], ["H", "8f", 0.1561, 0.0866, 0.0674], ["H", "8f", 0.2183, 0.1149, 0.8298], ["H", "8f", 0.2264, 0.4265, 0.3271], ["H", "8f", 0.2511, 0.2423, 0.7069], ["Cd", "4e", 0, 0.4242, 0.25], ["C", "8f", 0.0338, 0.1154, 0.3172], ["C", "8f", 0.0672, 0.002, 0.8869], ["C", "8f", 0.1234, 0.2397, 0.4929], ["C", "8f", 0.1305, 0.0048, 0.5123], ["C", "8f", 0.161, 0.1279, 0.5675], ["C", "8f", 0.2297, 0.1407, 0.7004], ["I", "8f", 0.0973, 0.3875, 0.9529]], "relaxed_in": "r²SCAN+rVV10", "starting_structure": "a measured one from the Crystallography Open Database"}, "ground_state": {"method": "r²SCAN+rVV10", "program": "dft", "energy_above_hull_meV_per_atom": 145, "band_gap_eV": 2.55, "band_gap_with_spin_orbit_eV": 2.35, "magnetic_order": "none"}, "notes_on_the_results": {"notes": ["With 2% less and more volume (steps of 0.02 in ln V), and the shape and atoms relaxed, the pressure changes by +0.25 and −0.21 GPa, which is a bulk modulus of 11.6 GPa. Each 1% of volume changes a by 0.71%, b by 0.19% and c by 0.15%, and the angles too.", "The r²SCAN+rVV10 gap changes by −2 meV when squeezed and by −2 meV when stretched, so dE/d ln V is 0.00 eV and dE/dP is −0.3 meV per GPa. The two sides differ, so that slope is rough.", "The least direct gap changes by +3 meV when squeezed and by −6 meV when stretched, so its dE/d ln V is −0.23 eV and its dE/dP is 19.5 meV per GPa. The two sides differ, so that slope is rough.", "A slope of under 1 eV in the volume is within the method's error, so even its sign is unsure."]}, "run_times": {"this_property": ["r²SCAN+rVV10 relaxation in a fixed cell, 9 runs (58 atoms, 60 k-points): from 23 s (2 steps) to 72 s (9 steps) on 16 vCPUs (AMD EPYC), summing to 7.0 min.", "r²SCAN+rVV10 single point with band energies, 3 runs (58 atoms, 18 k-points): from 16 s (bands at 38 k-points) to 20 s (bands at 39 k-points) on 16 vCPUs (AMD EPYC), summing to 54 s.", "Together these used 2.1 vCPU-hours."]}}